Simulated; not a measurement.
{"title": "Si₃H₈(g) + H* → SiH₃* + Si₂H₆(g), at a surface Si atom on H-covered Si(001)-2×1, with one P atom just under the site", "sort": "exchange with a surface group", "process": "epitaxy on Si from the vapour, or its doping, pretreatment or contamination", "equation": "Si₃H₈(g) + H* → SiH₃* + Si₂H₆(g)", "surface": "H-covered Si(001)-2×1, with one P atom just under the site: rows of dimers, eight to a cell. Each dangling bond bears H. The site is a surface Si atom. In the equation, * marks a group on the surface.", "molecules": ["trisilane"], "series": [{"series": "exchange with a surface group, as a guest atom changes (reaction: Si₃H₈(g) + H* → SiH₃* + Si₂H₆(g); crystal: Si; face: (001)-2×1; cover of the other sites: H; at a surface Si atom)", "what_changes": "a guest atom", "here": "with one P atom just under the site"}, {"series": "exchange with a surface group, as the reaction changes (crystal: Si; face: (001)-2×1; cover of the other sites: H; a guest atom: with one P atom just under the site; at a surface Si atom)", "what_changes": "the reaction", "here": "Si₃H₈(g) + H* → SiH₃* + Si₂H₆(g)"}], "method": {"slab": "The slab has 7 atomic layers, and was built at the bulk's r²SCAN+rVV10 lattice constants. Its lowest two layers are held, as is the underside's ending of H. The top's reconstruction and cover were chosen, and weren't tested against others. For this record DFT relaxed all but the 64 held atoms of the slab's 160 (Si₁₁₁PH₄₈), in a periodic cell of 15.37 by 15.37 Å at 90° (2.36 nm²) that is 27.5 Å high.", "dft": "Plane-wave PAW DFT in our DFT code, with a cutoff of 510 eV (around which the plane waves fade out), the single k-point (0.25, 0.25), Gaussian smearing of 0.02 eV and a dipole correction. Each gas is one molecule in a box, at the same cutoff. Structures were converged on r²SCAN+rVV10's own forces, to 0.03 eV/Å unless a doubt says otherwise, by our optimiser, in which a learned potential only chooses the next point. Each energy is then a single point with a search for lower electronic states, magnetic ones included. The values in HSE06-D3(BJ), rev-vdW-DF2 and RPBE are such single points on r²SCAN+rVV10's structures, and not those methods' own minima or saddles. RPBE has no dispersion term, so can put a state that dispersion binds, as it does a large adsorbed molecule, far too high.", "search": "Paths were searched with the potential PET-MAD (PET-MAD-S 1.6, learned from r²SCAN without spin), with D3(BJ) added. From 2 choices of reacting atoms it relaxed 112 poses with the bonds half made, tried to climb from 20 of them to saddles, and drove the bonds from 10 other starts, and found 14 paths, repeats included. The choices were of these sorts: the two bonds swap partners; the molecule's Si atom gives one of its own H atoms to the leaving group, and takes the surface's. 5 of the lowest paths were then tried in DFT. The record gives one that runs downhill from the gas if there is one, and otherwise the lowest, preferring those without side reactions. Each saddle has a negative curvature in DFT, and was followed down on both sides. A lower path, or another reaction altogether, may exist. Any barrier between the gas and the path's start wasn't searched for in DFT.", "zero_point_terms": "They are harmonic, from the vibrations of 17 atoms at and around the reacting bonds, with all the others held. Each is for r²SCAN+rVV10's own states, and needn't suit a method whose value is between others.", "warnings": "The optimiser's points go through the program's interface for dynamics, which can warn of a trajectory's energy whenever the search jumps to an unrelated structure. A real change of electronic state at a given structure shows against its single point, and is then listed as a doubt."}, "known_errors": ["This sort of step hasn't been checked against measurements. Where 17 of our saddles' energies from the gas were set against experiments, mostly for small molecules on silicon and metals, r²SCAN+rVV10 was off by 0.38 eV on average (70% of their mean size), and too low in 16. On the same structures the error was 0.30 eV (55%) in rev-vdW-DF2, 0.28 eV (51%) in RPBE.", "In 94 random steps of this kind, a second search with two to four times the tries found a path more than 0.1 eV lower, or one with no barrier, in 6, where barriers averaged 1.0 eV. Six slower ones hadn't ended, and neither search can find a mechanism that wasn't among its routes.", "On our structures, mostly of non-metals, VASP's single points repeated 133 of r²SCAN+rVV10's barriers to 0.008 eV on average (1% of their mean size), and 159 reaction energies to 0.012 eV (1%). A finer k-mesh moved such values by under 0.01 eV on average (under 1%), and by 0.17 eV at most.", "Energies are electronic ones, extrapolated to no smearing, with no zero-point, thermal or entropy terms and no spin–orbit coupling. They hold for this slab and coverage, and the slab's size wasn't varied for this case."], "doubts": ["Some of these results are doubtful; see the notes after them."], "reacting_bonds": {"site_and_mechanism": "the molecule's Si atom gives one of its own H atoms to the leaving group, and takes the surface's", "bonds_to_form": ["Si162–Si11", "Si162–H159", "H163–Si161"], "bonds_to_break": ["Si162–Si161", "Si162–H163", "Si11–H159"]}, "outcome": "Three saddles were found on the path.", "values": [{"quantity": "barrier", "definition": "The energy of saddle 3 less that of the adsorbed complex. It's the path's largest rise from a minimum to a later saddle. The path itself starts 0.07 eV above the latter, and no barrier between those two was calculated.", "eV": {"r²SCAN+rVV10": 1.7, "HSE06-D3(BJ)": 1.78, "rev-vdW-DF2": 1.55, "RPBE": 1.39}, "agreement": "The slab's 3 methods with dispersion span 0.23 eV, or 14% of r²SCAN+rVV10's value.", "zero_point_term_to_add_eV": {"r²SCAN+rVV10": -0.11}}, {"quantity": "saddle's energy from the gas", "definition": "The energy of saddle 3 less that of the reactants apart. It's negative where the saddle lies below the gas's level.", "eV": {"r²SCAN+rVV10": 1.27, "HSE06-D3(BJ)": 1.11, "rev-vdW-DF2": 1.1, "RPBE": 1.87}, "agreement": "The slab's 3 methods with dispersion agree on the sign, and span 0.17 eV, or 13% of r²SCAN+rVV10's value. RPBE, without dispersion, has the same sign as r²SCAN+rVV10.", "zero_point_term_to_add_eV": {"r²SCAN+rVV10": -0.07}}, {"quantity": "reverse barrier", "definition": "The energy of saddle 3 less that of the path's end. It's the largest such rise on the way back from the path's end.", "eV": {"r²SCAN+rVV10": 1.78, "HSE06-D3(BJ)": 1.86, "rev-vdW-DF2": 1.66, "RPBE": 1.62}, "agreement": "The slab's 3 methods with dispersion span 0.20 eV, or 11% of r²SCAN+rVV10's value.", "zero_point_term_to_add_eV": {"r²SCAN+rVV10": -0.1}}, {"quantity": "largest rise", "definition": "Each method's own largest rise from one state to a later one, between the reactants and the products, among the states that it calculated. In r²SCAN+rVV10 it's from the adsorbed complex to saddle 3.", "eV": {"r²SCAN+rVV10": 1.7, "HSE06-D3(BJ)": 1.78, "rev-vdW-DF2": 1.55, "RPBE": 1.87}, "agreement": "The slab's 3 methods with dispersion span 0.23 eV, or 14% of r²SCAN+rVV10's value.", "zero_point_term_to_add_eV": {"r²SCAN+rVV10": -0.11}}, {"quantity": "adsorption energy", "definition": "The energy of the adsorbed complex less that of the reactants apart. It's negative where the gas binds, before it reacts. Only places near the reacting sites were searched.", "eV": {"r²SCAN+rVV10": -0.43, "HSE06-D3(BJ)": -0.67, "rev-vdW-DF2": -0.45, "RPBE": 0.49}, "agreement": "The slab's 3 methods with dispersion agree on the sign, and span 0.24 eV, or 56% of r²SCAN+rVV10's value. RPBE, without dispersion, has the opposite sign to r²SCAN+rVV10.", "zero_point_term_to_add_eV": {"r²SCAN+rVV10": 0.04}}, {"quantity": "reaction energy", "definition": "The energy of the products apart less that of the reactants apart. It's negative where the step releases energy. The surface after was relaxed from this path's end, and may not be in its lowest form.", "eV": {"r²SCAN+rVV10": -0.21, "HSE06-D3(BJ)": -0.3, "rev-vdW-DF2": -0.24, "RPBE": 0.0}, "agreement": "The slab's 3 methods with dispersion agree on the sign, and span 0.09 eV, or 43% of r²SCAN+rVV10's value.", "zero_point_term_to_add_eV": {"r²SCAN+rVV10": 0.0}}, {"quantity": "reaction energy before anything leaves", "definition": "The energy of the path's end less that of the reactants apart.", "eV": {"r²SCAN+rVV10": -0.51, "HSE06-D3(BJ)": -0.75, "rev-vdW-DF2": -0.56, "RPBE": 0.25}, "agreement": "The slab's 3 methods with dispersion agree on the sign, and span 0.24 eV, or 47% of r²SCAN+rVV10's value. RPBE, without dispersion, has the opposite sign to r²SCAN+rVV10.", "zero_point_term_to_add_eV": {"r²SCAN+rVV10": 0.03}}, {"quantity": "desorption energy of what leaves", "definition": "The energy of the products apart less that of the path's end. It includes the surface's relaxation afterwards, and no barrier to it was searched for.", "eV": {"r²SCAN+rVV10": 0.3, "HSE06-D3(BJ)": 0.45, "rev-vdW-DF2": 0.32, "RPBE": -0.25}, "agreement": "The slab's 3 methods with dispersion agree on the sign, and span 0.15 eV, or 50% of r²SCAN+rVV10's value. RPBE, without dispersion, has the opposite sign to r²SCAN+rVV10.", "zero_point_term_to_add_eV": {"r²SCAN+rVV10": -0.03}}], "rate_constants": {"about": "log₁₀ of rates in s⁻¹ over one saddle at one site, by harmonic transition-state theory. Each takes its method's energies, and r²SCAN+rVV10's quantum vibrations of the atoms that the zero-point terms cover, with those under 50 cm⁻¹ raised to that. The spread is that of the methods with dispersion. It isn't the whole error, since tunnelling, other paths, anharmonic motion and the other atoms' entropy are left out. None is given where a barrier is too low for the theory, or from a molecule that the method binds by under 3kT. They haven't been checked against measurements, and aren't rates of growth or etching.", "tables": [{"of": "From the gas over saddle 3. It's for a free site and an ideal gas at 1 Torr, and holds while adsorbed molecules mostly desorb again. None is given where they would mostly fill the site.", "rates": [{"celsius": 400, "log10_per_second": {"r²SCAN+rVV10": -7.6, "HSE06-D3(BJ)": -6.3, "rev-vdW-DF2": -6.3, "RPBE": -12.0}, "spread_in_decades": 1.3}, {"celsius": 600, "log10_per_second": {"r²SCAN+rVV10": -5.2, "HSE06-D3(BJ)": -4.3, "rev-vdW-DF2": -4.2, "RPBE": -8.7}, "spread_in_decades": 1.0}, {"celsius": 800, "log10_per_second": {"r²SCAN+rVV10": -3.7, "HSE06-D3(BJ)": -3.0, "rev-vdW-DF2": -2.9, "RPBE": -6.5}, "spread_in_decades": 0.8}, {"celsius": 1000, "log10_per_second": {"r²SCAN+rVV10": -2.7, "HSE06-D3(BJ)": -2.0, "rev-vdW-DF2": -2.0, "RPBE": -5.0}, "spread_in_decades": 0.7}]}, {"of": "From the adsorbed complex over saddle 3. The molecule can desorb instead, so this doesn't rank gases by how readily they react.", "rates": [{"celsius": 400, "log10_per_second": {"r²SCAN+rVV10": 1.8, "HSE06-D3(BJ)": 1.2, "rev-vdW-DF2": 2.9, "RPBE": null}, "spread_in_decades": 1.7}, {"celsius": 600, "log10_per_second": {"r²SCAN+rVV10": 4.6, "HSE06-D3(BJ)": 4.1, "rev-vdW-DF2": 5.5, "RPBE": null}, "spread_in_decades": 1.4}, {"celsius": 800, "log10_per_second": {"r²SCAN+rVV10": 6.4, "HSE06-D3(BJ)": 6.0, "rev-vdW-DF2": 7.1, "RPBE": null}, "spread_in_decades": 1.1}, {"celsius": 1000, "log10_per_second": {"r²SCAN+rVV10": 7.6, "HSE06-D3(BJ)": 7.3, "rev-vdW-DF2": 8.2, "RPBE": null}, "spread_in_decades": 0.9}]}, {"of": "Backwards from the path's end over saddle 3. The molecule can desorb instead, so this doesn't rank gases by how readily they react.", "rates": [{"celsius": 400, "log10_per_second": {"r²SCAN+rVV10": 0.2, "HSE06-D3(BJ)": -0.4, "rev-vdW-DF2": 1.1, "RPBE": null}, "spread_in_decades": 1.5}, {"celsius": 600, "log10_per_second": {"r²SCAN+rVV10": 3.1, "HSE06-D3(BJ)": 2.7, "rev-vdW-DF2": 3.8, "RPBE": null}, "spread_in_decades": 1.1}, {"celsius": 800, "log10_per_second": {"r²SCAN+rVV10": null, "HSE06-D3(BJ)": 4.6, "rev-vdW-DF2": 5.6, "RPBE": null}}, {"celsius": 1000, "log10_per_second": {"r²SCAN+rVV10": null, "HSE06-D3(BJ)": 6.0, "rev-vdW-DF2": null, "RPBE": null}}]}]}, "notes": ["Where two minima follow each other on the path, the saddle between them wasn't located. They can differ in conformation or in bonding.", "HSE06-D3(BJ)'s values are less sure, since the program warned of the surface before the step, the path's end, the adsorbed complex and the surface after the step (gap may close)."], "states": {"about": "All of these are r²SCAN+rVV10's, unless a key names another method. An atom's number is its place in the cell, and a bonded neighbour is any atom within about 1.3 times the sum of the covalent radii, which at a saddle can be a mere contact. Energies count from the surface before the step, with any arriving gas far away. An imaginary wavenumber is from DFT's curvature along a direction that the optimiser's model gave, so its size is a lower limit. Stiff vibrations are the harmonic ones above 1300 cm⁻¹, of the atoms around the reacting bonds alone. Bader's charges are left out where their basins were doubtful, and on a slab with covalent bonds between like atoms, where their signs can mislead. Löwdin's are on another scale, and are too positive by the electrons that their orbitals miss, as their mean shows. Atoms' moments are Hirshfeld's. A slab's gap and edges are those of the whole thin slab at its k-points, surface states and underside included, so they aren't the material's own. Those points omit Γ, so they can overstate even the slab's gap, and serve only to compare states. Where a molecule has no bound empty level, its LUMO is a state of its box. The dipole is the whole cell's, and is positive where its positive end is on top.", "in_order": [{"state": "the surface before the step", "is": "a minimum", "lengths_Å": {"Si11–H159": 1.49}, "stiff_vibrations_per_cm": [2154, 2163], "bonded_neighbours_Å": {"Si11": "H159 1.49, P23 2.32, Si27 2.33, Si12 2.39", "H159": "Si11 1.49"}, "loewdin_charges_e": {"Si11": 0.22, "H159": -0.05, "mean of all atoms": 0.04}, "moments_muB": {"cell": 1.0}, "gap_eV": {"r²SCAN+rVV10": 0.14, "HSE06-D3(BJ)": 0.3}, "band_edges_from_the_vacuum_eV": {"r²SCAN+rVV10": {"highest_filled": -3.57, "lowest_empty": -3.43}, "HSE06-D3(BJ)": {"highest_filled": -3.53, "lowest_empty": -3.23}}, "dipole_e_Å": 0.26}, {"state": "the arriving gas", "is": "a molecule of Si₃H₈", "lengths_Å": {"H163–Si161": 3.19, "Si162–Si161": 2.34, "Si162–H163": 1.48}, "stiff_vibrations_per_cm": [2191, 2198, 2209, 2213, 2217, 2218, 2220, 2222], "bonded_neighbours_Å": {"Si161": "H171 1.49, H170 1.49, Si162 2.34, Si166 2.34", "Si162": "H163 1.48, H165 1.49, H164 1.49, Si161 2.34", "H163": "Si162 1.48"}, "loewdin_charges_e": {"Si161": 0.24, "Si162": 0.4, "H163": -0.06, "mean of all atoms": 0.05}, "homo_lumo_gap_eV": {"r²SCAN+rVV10": 6.35, "HSE06-D3(BJ)": 6.88}}, {"state": "the adsorbed complex", "is": "a minimum off the path, the lowest that was found with the gas whole, which may lie at another site", "energy_eV": -0.43, "lengths_Å": {"H163–Si161": 3.21, "Si162–Si161": 2.34, "Si162–H163": 1.48, "Si166–H159": 2.7, "Si166–H154": 2.82}, "bonded_neighbours_Å": {"H154": "Si10 1.49", "H159": "Si11 1.49", "Si161": "H170 1.49, H171 1.49, Si162 2.34, Si166 2.35", "Si162": "H163 1.48, H164 1.49, H165 1.49, Si161 2.34", "H163": "Si162 1.48", "Si166": "H169 1.49, H168 1.49, H167 1.49, Si161 2.35"}, "loewdin_charges_e": {"H154": -0.07, "H159": -0.09, "Si161": 0.22, "Si162": 0.39, "H163": -0.06, "Si166": 0.38, "mean of all atoms": 0.04}, "moments_muB": {"cell": 1.0}, "gap_eV": {"r²SCAN+rVV10": 0.15, "HSE06-D3(BJ)": 0.31}, "dipole_e_Å": 0.23}, {"state": "the path's start", "is": "a minimum", "energy_eV": -0.35, "lengths_Å": {"Si162–Si11": 4.46, "Si162–H159": 3.53, "H163–Si161": 3.2, "Si162–Si161": 2.35, "Si162–H163": 1.49, "Si11–H159": 1.49}}, {"state": "intermediate 1", "is": "a minimum", "energy_eV": -0.34, "lengths_Å": {"Si162–Si11": 4.05, "Si162–H159": 3.19, "H163–Si161": 3.17, "Si162–Si161": 2.34, "Si162–H163": 1.49, "Si11–H159": 1.49}}, {"state": "saddle 1", "is": "a saddle", "energy_eV": 0.91, "lengths_Å": {"Si162–Si11": 2.47, "Si162–H159": 3.04, "H163–Si161": 2.73, "Si162–Si161": 2.65, "Si162–H163": 1.49, "Si11–H159": 1.49}, "angles_deg": {"Si161–Si162–Si11": 174, "H163–Si162–Si11": 101, "H159–Si11–Si162": 97, "Si161–Si162–H159": 154, "H163–Si162–H159": 129, "Si11–H159–Si162": 54, "Si162–Si161–H163": 32, "Si162–H163–Si161": 71}, "imaginary_wavenumber_per_cm": 210, "bonded_neighbours_Å": {"Si11": "H159 1.49, Si12 2.39, Si27 2.39, Si162 2.47", "H159": "Si11 1.49", "Si161": "H171 1.49, H170 1.49, Si166 2.33, Si162 2.65", "Si162": "H164 1.49, H163 1.49, H165 1.49, Si11 2.47, Si161 2.65", "H163": "Si162 1.49"}, "loewdin_charges_e": {"Si11": 0.14, "H159": -0.05, "Si161": 0.28, "Si162": 0.31, "H163": -0.07, "mean of all atoms": 0.04}, "moments_muB": {"cell": 1.0, "Si161": 0.38, "Si11": 0.14}, "gap_eV": {"r²SCAN+rVV10": 0.94, "HSE06-D3(BJ)": 1.3}, "dipole_e_Å": 0.1, "other_bonds_since_the_reactants": "Si11–P23 parted"}, {"state": "intermediate 2", "is": "a minimum", "energy_eV": 0.77, "lengths_Å": {"Si162–Si11": 2.36, "Si162–H159": 2.98, "H163–Si161": 3.1, "Si162–Si161": 3.86, "Si162–H163": 1.48, "Si11–H159": 1.49}, "other_bonds_since_the_reactants": "Si11–P23 parted"}, {"state": "intermediate 3", "is": "a minimum", "energy_eV": 0.67, "lengths_Å": {"Si162–Si11": 2.36, "Si162–H159": 2.96, "H163–Si161": 3.4, "Si162–Si161": 4.1, "Si162–H163": 1.48, "Si11–H159": 1.49}, "other_bonds_since_the_reactants": "Si11–P23 parted"}, {"state": "saddle 2", "is": "a saddle", "energy_eV": 0.92, "lengths_Å": {"Si162–Si11": 2.37, "Si162–H159": 2.99, "H163–Si161": 1.85, "Si162–Si161": 3.44, "Si162–H163": 1.65, "Si11–H159": 1.49}, "angles_deg": {"Si161–Si162–Si11": 135, "H163–Si162–Si11": 129, "H159–Si11–Si162": 99, "Si161–Si162–H159": 156, "H163–Si162–H159": 156, "Si11–H159–Si162": 52, "Si162–Si161–H163": 10, "Si162–H163–Si161": 158}, "imaginary_wavenumber_per_cm": 525, "bonded_neighbours_Å": {"Si11": "H159 1.49, Si162 2.37, Si12 2.39, Si27 2.40", "H159": "Si11 1.49", "Si161": "H170 1.49, H171 1.49, H163 1.85, Si166 2.33", "Si162": "H164 1.49, H165 1.49, H163 1.65, Si11 2.37", "H163": "Si162 1.65, Si161 1.85"}, "loewdin_charges_e": {"Si11": 0.15, "H159": -0.04, "Si161": 0.28, "Si162": 0.31, "H163": -0.09, "mean of all atoms": 0.04}, "moments_muB": {"cell": 1.0, "Si161": 0.41, "Si162": 0.26}, "gap_eV": {"r²SCAN+rVV10": 0.91, "HSE06-D3(BJ)": 1.31}, "dipole_e_Å": 0.07, "other_bonds_since_the_reactants": "Si11–P23 parted"}, {"state": "intermediate 4", "is": "a minimum", "energy_eV": 0.65, "lengths_Å": {"Si162–Si11": 2.34, "Si162–H159": 3.07, "H163–Si161": 1.48, "Si162–Si161": 4.28, "Si162–H163": 3.37, "Si11–H159": 1.49}, "other_bonds_since_the_reactants": "Si11–P23 parted"}, {"state": "saddle 3", "is": "a saddle", "energy_eV": 1.27, "lengths_Å": {"Si162–Si11": 2.4, "Si162–H159": 1.82, "H163–Si161": 1.49, "Si162–Si161": 4.65, "Si162–H163": 3.36, "Si11–H159": 1.6}, "angles_deg": {"Si161–Si162–Si11": 125, "H163–Si162–Si11": 135, "H159–Si11–Si162": 49, "Si161–Si162–H159": 154, "H163–Si162–H159": 160, "Si11–H159–Si162": 89, "Si162–Si161–H163": 25, "Si162–H163–Si161": 145}, "imaginary_wavenumber_per_cm": 117, "bonded_neighbours_Å": {"Si11": "H159 1.60, Si27 2.34, Si12 2.36, Si162 2.40, P23 2.64", "H159": "Si11 1.60, Si162 1.82", "Si161": "H163 1.49, H171 1.49, H170 1.49, Si166 2.34", "Si162": "H164 1.50, H165 1.50, H159 1.82, Si11 2.40", "H163": "Si161 1.49"}, "loewdin_charges_e": {"Si11": 0.15, "H159": 0.03, "Si161": 0.39, "Si162": 0.16, "H163": -0.07, "mean of all atoms": 0.04}, "moments_muB": {"cell": 1.0, "Si162": 0.23, "Si11": 0.13}, "gap_eV": {"r²SCAN+rVV10": 0.24, "HSE06-D3(BJ)": 0.41}, "dipole_e_Å": 0.12}, {"state": "the path's end", "is": "a minimum", "energy_eV": -0.51, "lengths_Å": {"Si162–Si11": 2.34, "Si162–H159": 1.49, "H163–Si161": 1.48, "Si162–Si161": 6.1, "Si162–H163": 4.85, "Si11–H159": 3.15}, "bonded_neighbours_Å": {"Si11": "P23 2.34, Si27 2.34, Si162 2.34, Si12 2.39", "H159": "Si162 1.49", "Si161": "H163 1.48, H171 1.49, H170 1.49, Si166 2.34", "Si162": "H164 1.48, H165 1.49, H159 1.49, Si11 2.34", "H163": "Si161 1.48"}, "loewdin_charges_e": {"Si11": 0.07, "H159": -0.07, "Si161": 0.39, "Si162": 0.4, "H163": -0.07, "mean of all atoms": 0.04}, "moments_muB": {"cell": 1.0}, "gap_eV": {"r²SCAN+rVV10": 0.14, "HSE06-D3(BJ)": 0.3}, "dipole_e_Å": 0.25}, {"state": "the surface after the step", "is": "a minimum", "lengths_Å": {"Si162–Si11": 2.34, "Si162–H159": 1.49, "Si11–H159": 3.15}, "stiff_vibrations_per_cm": [2152, 2195, 2213, 2219], "bonded_neighbours_Å": {"Si11": "P23 2.33, Si27 2.34, Si162 2.34, Si12 2.39", "H159": "Si162 1.49", "Si162": "H164 1.48, H165 1.48, H159 1.49, Si11 2.34"}, "loewdin_charges_e": {"Si11": 0.07, "H159": -0.07, "Si162": 0.4, "mean of all atoms": 0.04}, "moments_muB": {"cell": 1.0}, "gap_eV": {"r²SCAN+rVV10": 0.14, "HSE06-D3(BJ)": 0.3}, "band_edges_from_the_vacuum_eV": {"r²SCAN+rVV10": {"highest_filled": -3.57, "lowest_empty": -3.42}, "HSE06-D3(BJ)": {"highest_filled": -3.52, "lowest_empty": -3.22}}, "dipole_e_Å": 0.27}, {"state": "the leaving gas", "is": "a molecule of Si₂H₆", "lengths_Å": {"H163–Si161": 1.48}, "stiff_vibrations_per_cm": [2208, 2214, 2215, 2217, 2225, 2225], "bonded_neighbours_Å": {"Si161": "H170 1.48, H163 1.48, H171 1.48, Si166 2.34", "H163": "Si161 1.48"}, "loewdin_charges_e": {"Si161": 0.4, "H163": -0.07, "mean of all atoms": 0.05}, "homo_lumo_gap_eV": {"r²SCAN+rVV10": 7.19, "HSE06-D3(BJ)": 7.48}}]}, "structures": {"about": "Positions in Å of the reacting groups and the atoms that hold them, with the vacuum along +z. The slab is periodic in its plane, so two bonded atoms may be printed a cell apart. The minima and saddles are r²SCAN+rVV10's.", "the path's start": "Si11 8.39 7.66 14.85; Si12 10.78 7.68 14.95; P23 7.84 5.76 13.64; Si27 7.78 9.61 13.72; H159 7.74 7.42 16.17; Si161 7.64 12.40 18.86; Si162 7.44 10.08 18.47; H163 8.68 9.54 17.87; H164 7.17 9.36 19.74; H165 6.31 9.82 17.54; Si166 5.86 13.58 17.91; H167 5.98 15.04 18.19; H168 5.82 13.38 16.44; H169 4.58 13.10 18.49; H170 7.65 12.65 20.33; H171 8.94 12.89 18.32", "saddle 1": "Si11 8.68 8.21 15.66; Si12 10.94 7.75 15.08; P23 7.76 5.82 13.65; Si27 7.84 9.61 13.91; H159 7.86 7.07 16.15; Si161 8.89 10.95 19.98; Si162 8.82 9.42 17.81; H163 9.91 10.39 17.51; H164 9.20 8.26 18.66; H165 7.39 9.83 17.86; Si166 8.54 13.10 19.14; H167 8.68 14.16 20.18; H168 9.54 13.36 18.07; H169 7.19 13.20 18.55; H170 7.86 10.56 20.98; H171 10.24 10.81 20.59", "saddle 2": "Si11 8.72 8.26 15.68; Si12 10.97 7.77 15.07; P23 7.75 5.83 13.65; Si27 7.85 9.60 13.89; H159 7.93 7.09 16.15; Si161 8.98 12.80 18.53; Si162 8.83 9.47 17.71; H163 9.20 11.06 17.94; H164 9.69 8.70 18.67; H165 7.45 9.50 18.27; Si166 6.74 13.42 18.61; H167 6.53 14.76 19.22; H168 6.16 13.43 17.24; H169 6.00 12.42 19.43; H170 9.62 12.79 19.87; H171 9.79 13.65 17.61", "saddle 3": "Si11 8.58 7.91 15.12; Si12 10.92 7.70 15.01; P23 7.80 5.81 13.72; Si27 7.80 9.65 13.77; H159 7.75 7.26 16.32; Si161 8.09 13.11 18.71; Si162 8.24 8.66 17.37; H163 8.12 11.64 18.92; H164 8.63 7.52 18.27; H165 6.75 8.76 17.58; Si166 6.01 13.79 17.87; H167 5.85 15.26 18.04; H168 5.86 13.46 16.43; H169 4.91 13.12 18.62; H170 8.32 13.78 20.02; H171 9.20 13.49 17.79", "the path's end": "Si11 8.39 7.67 14.87; Si12 10.78 7.69 14.94; P23 7.84 5.76 13.64; Si27 7.79 9.61 13.71; H159 6.06 6.58 16.70; Si161 8.14 13.14 18.66; Si162 7.32 7.35 16.93; H163 8.19 11.68 18.94; H164 8.17 6.59 17.87; H165 6.98 8.66 17.53; Si166 6.03 13.77 17.86; H167 5.84 15.23 18.02; H168 5.87 13.44 16.42; H169 4.97 13.07 18.62; H170 8.40 13.86 19.94; H171 9.22 13.48 17.70"}, "notes_on_the_results": {"doubts": ["By saddle 1, Si11–P23 parted too. The equation doesn't show that, and the energies include it.", "The program warned of the electronic state or energy of saddle 1 (unconfirmed state)."]}, "run_times": ["relaxations with the learned potential PET-MAD and D3(BJ) (160 atoms): 26 s on 8 vCPUs (AMD EPYC).", "search for the step's paths with the learned potential PET-MAD and D3(BJ) (171 atoms): 3,498 s on 16 vCPUs (Intel Xeon).", "r²SCAN+rVV10 relaxation in our DFT code, with the learned potential PET-MAD choosing the steps, 5 runs (160 to 171 atoms): 218 to 426 s each on 16 vCPUs (AMD EPYC).", "r²SCAN+rVV10 single point in our DFT code, with a search for lower electronic states, 14 runs (160 to 171 atoms): 201 to 734 s each on 16 vCPUs (AMD EPYC).", "r²SCAN+rVV10 relaxation of a molecule in our DFT code, with the learned potential PET-MAD choosing the steps, 2 runs (8 to 11 atoms): 22 to 27 s each on 8 vCPUs (AMD EPYC).", "r²SCAN+rVV10 single point of a molecule in our DFT code, with a search for lower electronic states, 2 runs (8 to 11 atoms): 31 to 40 s each on 8 vCPUs (AMD EPYC).", "r²SCAN+rVV10 search for saddles and their ends in our DFT code, with the learned potential PET-MAD choosing the steps (171 atoms): 35,411 s on 16 vCPUs (AMD EPYC).", "rev-vdW-DF2 single point of a molecule in our DFT code, with a search for lower electronic states, 2 runs (8 to 11 atoms): 13 to 23 s each on 8 vCPUs (AMD EPYC).", "RPBE single point of a molecule in our DFT code, with a search for lower electronic states, 2 runs (8 to 11 atoms): 8 to 14 s each on 8 vCPUs (AMD EPYC).", "HSE06-D3(BJ) single point of a molecule in our DFT code, with a search for lower electronic states, 2 runs (8 to 11 atoms): 28 to 34 s each on 8 vCPUs (AMD EPYC).", "rev-vdW-DF2 single point in our DFT code, with a search for lower electronic states (160 atoms): 152 s on 16 vCPUs (AMD EPYC).", "RPBE single point in our DFT code, with a search for lower electronic states (160 atoms): 157 s on 16 vCPUs (AMD EPYC).", "HSE06-D3(BJ) single point in our DFT code, with a search for lower electronic states (160 atoms): 24 s on one H100.", "rev-vdW-DF2 single points on 6 structures in our DFT code, with a search for lower electronic states (171 atoms): 790 s on 16 vCPUs (AMD EPYC).", "RPBE single points on 6 structures in our DFT code, with a search for lower electronic states (171 atoms): 1,040 s on 16 vCPUs (AMD EPYC).", "HSE06-D3(BJ) single points on 6 structures in our DFT code, with a search for lower electronic states (171 atoms): 129 s on one H200.", "r²SCAN+rVV10 force constants by finite differences in our DFT code, 7 runs (160 to 171 atoms): 1,569 to 3,883 s each on 16 vCPUs (AMD EPYC, Intel Xeon).", "r²SCAN+rVV10 force constants by finite differences in our DFT code, 2 runs (8 to 11 atoms): 171 to 328 s each on 8 vCPUs (AMD EPYC)."]}